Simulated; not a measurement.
{"formula": "MnMoO4", "space_group": "P2/c", "property": "vacancy", "of": {"defect": "O vacancy", "site": ["O", "4g", 0.2874, 0.3966, 0.0542], "charge": 0}, "method": {"name": "r²SCAN+U (U = 1.7 eV on Mn and 2.7 eV on Mo) supercell, relaxed in a fixed cell", "program": "dft", "known_error": ""}, "notes": ["It is in an antiferromagnetic supercell of 96 atoms that repeats every 11.2 Å.", "With a U, the energy of elemental O has a shift that is fitted to measured formation enthalpies.", "In the compound the chemical potential of O is at most its element's, and wherever it is lower, the vacancy costs less by as much.", "Only the neutral defect was calculated, though in a crystal with a gap a charged one may cost less.", "An element's sites are numbered in the order in which the structure lists them.", "The remaining notes are on the crystal's structure and ground state.", "In our tests on oxides of divalent Mn or Ni, the gap in r²SCAN with a U was mostly too narrow, by up to 1.8 eV.", "r²SCAN+U can choose the wrong magnetic order, or give one to a crystal that really has none."], "structure": {"cell": {"a": 4.803, "b": 5.765, "c": 4.958, "beta": 90.62}, "sites": [["Mn", "2e", 0, 0.1867, 0.25], ["Mo", "2f", 0.5, 0.6864, 0.25], ["O", "4g", 0.248, 0.1242, 0.6015], ["O", "4g", 0.2874, 0.3966, 0.0542]], "relaxed_in": "r²SCAN+U (U = 1.7 eV on Mn and 2.7 eV on Mo)", "starting_structure": "a calculated one from the Materials Project"}, "values": {"formation_energy_with_its_atom_put_in_its_element_eV": 4.09, "element_as": "O₂'s fitted energy", "change_of_net_moment_muB": 0.0}, "ground_state": {"method": "r²SCAN+U", "program": "dft", "energy_above_hull_meV_per_atom": 0, "magnetic_order": "antiferromagnetic"}, "notes_on_the_results": {"notes": ["Of the sites that DFT relaxed, the cheapest is O2.", "Relaxing moves the nearest atoms: 2 Mo by 0.09 to 0.25 Å outwards; 1 Mn by 0.23 Å outwards.", "The crystal's gap in r²SCAN+U is 1.80 eV, and the vacancy leaves 1.0 electrons in it, about 0.7 eV above the valence band. Further filled levels lie up to about 0.3 eV above the valence band.", "Taken as a simple anion's, the vacancy frees two electrons. A U can hold them on single atoms, so relaxations were started with them on chosen atoms, and with none chosen. In the lowest, they go mainly to 1 Mo at 1.9 Å and 1 Mo at 3.6 Å from the empty site. The moment within those atoms' spheres is 0.4 to 0.5 μB, against 0.0 in the crystal. Of the four starts, one ended in that state. The start on 1 Mo at 1.9 Å and 1 Mo at 2.2 Å ended with them on 1 Mo at 1.9 Å and 1 Mo at 2.2 Å, 0.11 eV higher, and with a net moment of 2.0 μB in the cell against the lowest's 0.0. The start on 1 Mo at 1.9 Å and 1 Mo at 3.6 Å ended with them on 1 Mo at 1.9 Å and 1 Mo at 3.6 Å, 0.06 eV higher, and with a net moment of 2.0 μB in the cell against the lowest's 0.0. The start on 1 Mo at 3.6 Å and 1 Mo at 4.1 Å ended with them on 1 Mo at 1.9 Å and 1 Mo at 3.6 Å, 0.06 eV higher, and with a net moment of 2.0 μB in the cell against the lowest's 0.0. Other placements may be lower.", "A learned potential (PET-OMat) gave DFT its first guesses, and found no other low minimum by pushing the atoms around this vacancy. Also relaxed: O1, 0.02 eV higher (its largest move is Mo's 0.33 Å and its highest filled level lies about 0.6 eV above the valence band)."]}, "run_times": {"this_property": ["The learned potential PET-OMat, relaxations of a supercell with a vacancy (95 atoms, 2 defect positions): 76 s on 16 vCPUs (Intel Xeon).", "r²SCAN+U single point, 4 runs (95 atoms, spin-polarised): from 93 s to 6.3 min (both of those: 9 k-points) on 16 vCPUs (Intel Xeon), summing to 15 min.", "r²SCAN+U relaxation in a fixed cell, 8 runs (9 k-points, spin-polarised): from 2.3 min (95 atoms, 8 steps) to 9.2 min (95 atoms, 6 steps) on 16 vCPUs, summing to 43 min.", "r²SCAN+U single point (24 atoms, 36 k-points, spin-polarised): 22 s on 4 vCPUs (Intel Xeon Platinum 8488C).", "r²SCAN+U single point (24 atoms, 64 k-points, spin-polarised): 9 s on 16 vCPUs (AMD EPYC).", "Together these used 16 vCPU-hours.", "Its runs, timed or not, include those on the perfect crystal, but not any shared ones behind its element's energy."]}}